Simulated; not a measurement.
{"formula": "Rb2VI4Cl2", "space_group": "C2/m", "property": "magnetic ground state among collinear orders", "method": {"name": "r²SCAN+U+rVV10 (U = 1 eV on V)", "program": "dft", "known_error": "On oxides and halides with a U in our tests, it told rightly whether a magnet has a net moment or is an antiferromagnet in 158 of 184, missed measured ordered moments by 0.3 μB on average, and gave an order to 10 of 11 that really have none. Its competing phases and elements may have used any of our builds. Put on one zero, their energies agreed within 0.13 meV per atom in nine of ten, but about one magnetic run in fifty ended in another state."}, "notes": ["The moments are spins alone, and a site's is that within a sphere whose radius is about 0.4 of its atom's shortest bond.", "The values with spin–orbit coupling rest on a further run, with no atom moved and the spins started along c. All the others leave it out.", "In our tests on five chlorides and bromides, the gap in r²SCAN with a U was up to 1.5 eV too narrow.", "A U can give moments to a compound with one d electron that really has none, as it does the metal SrVO₃, and VO₂, whose ions really pair."], "caution": "Some of these results are doubtful; see the notes after them.", "values": {"magnetic_order": "antiferromagnetic", "kind_of_order_is_decided_in_this_method": false, "net_moment_μB_per_formula_unit": 0.0, "site_moments_μB": {"V": [1.03, -1.03], "Cl": [0.05, -0.05]}, "with_spin_orbit": {"sizes_of_spin_moments_μB": {"V": 1.04}}, "without_it_on_the_same_k_points": {"sizes_of_spin_moments_μB": {"V": 1.03}}, "list_of_orders": [{"order": "the ground state's order (spins opposed in half of the V–V pairs at 7.47 Å and half at 7.50 Å)", "energy_meV_per_magnetic_atom": -0.7}, {"order": "spins opposed in none of the V–V pairs at 7.47 Å and all at 7.50 Å", "energy_meV_per_magnetic_atom": -0.3}, {"order": "spins opposed in all of the V–V pairs at 7.47 Å and none at 7.50 Å", "energy_meV_per_magnetic_atom": -0.2}, {"order": "parallel spins", "energy_meV_per_magnetic_atom": 0}]}, "structure": {"cell": {"a": 12.638, "b": 8.073, "c": 8.094, "beta": 130.18}, "sites": [["Rb", "4i", 0.2493, 0, 0.7848], ["V", "2a", 0, 0, 0], ["I", "8j", 0.024, 0.2426, 0.2653], ["Cl", "4i", 0.2308, 0, 0.2001]], "relaxed_in": "r²SCAN+U+rVV10 (U = 1 eV on V)", "starting_structure": "a calculated one, made by putting other elements into a structure from the Materials Project or the Crystallography Open Database and relaxing it with the learned potential PET-OMat"}, "ground_state": {"method": "r²SCAN+U+rVV10", "program": "dft", "energy_above_hull_meV_per_atom": 82}, "notes_on_the_results": {"notes": ["By their coarse meshes of k-points, the list's energies can be several meV off.", "The magnetic order is undecided, since the lowest states are too close to rank with confidence. One of them has a net moment of 1.0 μB per formula unit, and the values are for another. Spins are opposed in half of the V–V pairs at 7.47 Å and in half at 7.50 Å. The spins form alternating (1 1 −1) layers, 5.7 Å apart. With its spins parallel, the net moment is 1.00 μB per formula unit, which counts the spin outside the spheres too. The spins lie 7.5 Å or more apart and hardly couple, so they would be paramagnetic at all but the lowest temperatures.", "This is the lowest state found from six collinear starts. The list's distances and energies, per V, are from rougher runs with fewer k-points, on the structure relaxed from parallel spins. With the full k-points, and relaxed only where that promised a gain, this state lies 0.7 meV per V below parallel spins. Relaxing this order promised next to no gain, so its structure is the one to which the parallel start relaxed. In the rougher runs, an opposed order at +0.3 meV per V has a gap in r²SCAN+U+rVV10 that is 0.10 eV wider than parallel spins'. The list leaves out further states, from +0.3 up.", "The electrons with a U may settle in several states, and this is the lowest that a search found in this cell."]}}